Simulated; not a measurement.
{"formula": "BiPO4", "space_group": "P2_1/m", "property": "a calculation that gave no result", "of": {"calculation": "a search for hops corrected by DFT", "settings": {"ion": "Bi", "by": "vacancy", "directions": 3}}, "method": {"name": "a search for hops corrected by DFT, for the crystal as relaxed in r²SCAN", "program": "UPET 0.3.1, and the DFT code"}, "notes": ["The remaining notes are on the crystal's structure and ground state.", "With spin–orbit coupling a gap in r²SCAN is usually too narrow, so it needn't be nearer the real one than the gap without."], "structure": {"cell": {"a": 4.729, "b": 7.104, "c": 4.883, "beta": 96.69}, "sites": [["Bi", "2e", 0.1628, 0.25, 0.1396], ["P", "2e", 0.6934, 0.25, 0.6258], ["O", "2e", 0.3676, 0.25, 0.6048], ["O", "2e", 0.764, 0.25, 0.3238], ["O", "4f", 0.174, 0.5801, 0.2095]], "relaxed_in": "r²SCAN", "starting_structure": "a measured one from the Crystallography Open Database"}, "ground_state": {"method": "r²SCAN", "program": "dft", "energy_above_hull_meV_per_atom": 0, "magnetic_order": "none"}, "notes_on_the_results": {"notes": ["No barrier is given for Bi by vacancies in all three directions, since DFT didn't settle the saddle in 10 steps from the learned potential's structure. The search ran in the learned potential PET-MAD, in a supercell of 48 atoms that repeats every 9.5 Å, with the crystal's lattice held. The vacancy is made by removing Bi³⁺, against a uniform background charge. A real vacancy may take a lower charge than that. Energies are counted from the vacancy's lowest form, and the potential's values, in the same supercell, are in brackets. Those values and all of the potential's other figures below come from structures that the potential relaxed and DFT didn't. The hops calculated in r²SCAN are one of 5.35 Å, with its saddle at 1.15 eV (1.95); one of 5.07 Å, at 1.46 eV (2.37); one of 4.04 Å, at 2.04 eV (1.83); one of 5.71 Å, at 2.28 eV (2.68). DFT's steps broke off before they had settled the saddle at 1.15 eV and the saddle at 2.28 eV, so each of those energies is only the last step's, and is no result. The potential's own energies, on structures that it relaxed and DFT didn't, give 2.37 eV in this supercell. Taken as they stand, DFT's give a path in all three directions at 2.04 eV. That figure comes from a run that broke down, so it is no result. In the supercell the potential has 1.95 eV for the saddle that limits its own easiest path, and on the same structures, with no atom moved, a second potential, PET-OMat, has 1.14 eV.", "The remaining notes are on the crystal's structure and ground state.", "Without spin–orbit coupling, a wide gap in r²SCAN of an oxide of Bi is typically within about 10% of the measured edge of absorption."]}, "run_times": {"this_calculation": ["The learned potential PET-MAD, relaxations and nudged elastic bands for a vacancy's hops, then single points of the smaller cell in PET-OMat (47 atoms, at least 5 paths, minima and saddles relaxed again with 287 atoms): 34 min on 16 vCPUs (Intel Xeon).", "The learned potential PET-MAD, finite-difference Hessian to precondition DFT's steps, 5 runs (47 atoms): 28 to 53 s each on 4 vCPUs, summing to 3.2 min.", "r²SCAN single point, 43 runs (47 atoms, 1 k-point, charged cell): 13 to 27 s each on 4 vCPUs (Intel Xeon), summing to 13 min.", "Together these used 10 vCPU-hours."]}}